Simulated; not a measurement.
{"formula": "NbCoRhPt", "space_group": "Pmmm", "property": "magnetic ground state among collinear orders", "method": {"name": "r²SCAN", "program": "dft", "known_error": "On metals of V to Ni other than oxides and halides in our tests, it told rightly whether a magnet has a net moment or is an antiferromagnet in 82 of 96, made strong magnets' net moments 14% too large on average, and gave moments to 13 of 22 that have no magnetic order. Its competing phases and elements may have used any of our builds. Put on one zero, their energies agreed within 0.13 meV per atom in nine of ten, but about one magnetic run in fifty ended in another state."}, "notes": ["The moments are spins alone, and a site's is that within a sphere whose radius is about 0.4 of its atom's shortest bond.", "The values with spin–orbit coupling rest on a further run, with no atom moved and the spins started along c. All the others leave it out.", "r²SCAN puts the magnetic metals Cr, Fe and Co too low in energy beside many of their compounds, so one that has been made can seem unstable, most of all where that element is among its competing phases.", "Plain r²SCAN's moments in the antiferromagnetic metals that we tested were about right where the measured ones are large, but 1 to 2 μB too high where those are about 2 μB or less. Plain r²SCAN also gives moments, small or large, to many metals that have no magnetic order."], "caution": "Some of these results are doubtful; see the notes after them.", "structure": {"cell": {"a": 3.796, "b": 3.819, "c": 3.921}, "sites": [["Nb", "1a", 0, 0, 0], ["Co", "1d", 0.5, 0, 0.5], ["Rh", "1f", 0.5, 0.5, 0], ["Pt", "1g", 0, 0.5, 0.5]], "relaxed_in": "r²SCAN", "starting_structure": "a calculated one from the Alexandria database"}, "values": {"magnetic_order": "antiferromagnetic", "kind_of_order_is_decided_in_this_method": true, "net_moment_μB_per_formula_unit": 0.0, "site_moments_μB": {"Nb": [0.05, -0.05], "Co": [1.65, -1.65]}, "with_spin_orbit": {"sizes_of_spin_moments_μB": {"Co": 1.64}}, "without_it_on_the_same_k_points": {"sizes_of_spin_moments_μB": {"Co": 1.65}}, "list_of_orders": [{"order": "the ground state's order (spins opposed in none of the Co–Co pairs at 3.78 Å, all at 3.82 Å and none at 3.91 Å)", "energy_meV_per_magnetic_atom": -61}, {"order": "parallel spins", "energy_meV_per_magnetic_atom": 0}, {"order": "spins opposed in all of the Co–Co pairs at 3.78 Å, all at 3.82 Å and none at 3.91 Å", "energy_meV_per_magnetic_atom": 24}, {"order": "spins opposed in none of the Co–Co pairs at 3.78 Å, all at 3.82 Å and all at 3.91 Å", "energy_meV_per_magnetic_atom": 30}]}, "ground_state": {"method": "r²SCAN", "program": "dft", "energy_above_hull_meV_per_atom": 12}, "notes_on_the_results": {"notes": ["By their coarse meshes of k-points, the list's energies can be several meV off.", "Spins are parallel out to 3.80 Å, and opposed in all of the Co–Co pairs at 3.82 Å and in none at 3.92 Å. The spins form alternating (010) layers, 3.8 Å apart.", "This is the lowest state found from ten collinear starts. The list's distances and energies, per Co, are from rougher runs with fewer k-points, on the structure relaxed from parallel spins. With the two compared states relaxed and with the full k-points, this state lies 65 meV per Co below parallel spins. The list leaves out further states, from +40 up."]}}